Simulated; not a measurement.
{"formula": "HfZrNb2", "space_group": "Cmm2", "property": "orbital make-up of the electronic states", "method": {"name": "r²SCAN, with Löwdin's projections of the states", "program": "our DFT code", "known_error": "In our tests on 61 crystals, our DFT code and VASP agreed within 0.05 eV on a centre and 1 point on a share nine times in ten, but another choice of orbitals often changes a share by 10 to 60% of itself, and typically moves a centre by 0.1 eV, or by 0.3 for an early metal's d and 0.7 for a metal's p."}, "notes": ["Our DFT code projects the states on free atoms' orbitals, made orthogonal by Löwdin's method, and our own script averages over energy, so counts and shares are approximate.", "A shell's centre is the mean energy of the middle 80% of its filled states, over all its element's atoms, and its marks are the means around their 10% and 90% points. Its count includes its share of the bonds, so a formally empty shell has one too.", "Energies are from the Fermi level, and states are counted down to −17 eV. A shell may have gaps between its marks, so its centre is a mean and needn't be a level. Weight in a distant band can pull a mark far out, and the centre too.", "Densities of states are of both spins, and are converged to about 5%, except beside narrow peaks and in dips. Those at the Fermi level are averaged over about 0.1 eV, so beside a steep edge they take in its tail.", "The rest of the states lies in shells that aren't named, such as most elements' outer s, or in no orbital, as between the atoms. Most metals' empty p shells aren't projected on, so their neighbours' counts and shares take in part of that weight.", "These states are calculated without spin–orbit coupling, which would split Hf 5d."], "structure": {"cell": {"a": 3.35, "b": 5.048, "c": 9.606}, "sites": [["Hf", "2a", 0, 0, 0], ["Zr", "2b", 0, 0.5, 0.2862], ["Nb", "2a", 0, 0, 0.5356], ["Nb", "2b", 0, 0.5, 0.7533]], "relaxed_in": "r²SCAN", "starting_structure": "a calculated one from the Materials Project"}, "values": {"filled_shells": {"Hf 5d": {"electrons_per_atom": 3.0, "centre_eV": -1.4, "lower_mark_eV": -3.1, "upper_mark_eV": -0.2}, "Zr 4d": {"electrons_per_atom": 3.1, "centre_eV": -1.31, "lower_mark_eV": -2.9, "upper_mark_eV": -0.2}, "Nb 4d": {"electrons_per_atom": 4.3, "centre_eV": -1.63, "lower_mark_eV": -3.1, "upper_mark_eV": -0.4}}, "states_at_the_fermi_level_per_eV_per_atom": 1.37, "mean_states_per_eV_per_atom_in_ranges_from_the_fermi_level": {"−1.5 to 0 eV": 1.45, "−0.3 to 0 eV": 1.4, "0 to 0.3 eV": 1.35, "0 to 1.5 eV": 0.89}, "shares_at_the_fermi_level_percent": {"Nb 4d": 40, "Hf 5d": 23, "Zr 4d": 23, "the rest": 13}, "states_at_the_fermi_level_per_eV_per_atom_of_its_element": {"Hf 5d": 1.28, "Zr 4d": 1.26, "Nb 4d": 1.1}}, "ground_state": {"method": "r²SCAN", "program": "our DFT code", "energy_above_hull_meV_per_atom": 115, "magnetic_order": "none"}, "notes_on_the_results": {"notes": ["Within 1.5 eV of the Fermi level the density of states, per eV and atom and averaged over about 0.1 eV, is highest (1.67) at −0.45 eV. It stays above half of that from −1.53 to +0.83 eV, which reaches beyond those 1.5 eV. Within 1.5 eV of the Fermi level it is lowest (0.39) at +1.45 eV."]}, "run_times": {"this_property": ["Our DFT code, r²SCAN single point with density of states (4 atoms, 676 k-points, 3,703-point k-mesh for the density of states): 2.1 min on 4 vCPUs (Intel Xeon)."]}}